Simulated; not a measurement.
{"formula": "Mg2CdTe3", "space_group": "Cc", "property": "point defect", "of": {"defect": "Cd on Te's site", "site": ["Te", "4a", 0.3733, 0.0853, 0.122]}, "method": {"name": "HSE06 supercell at one k-point, with the atoms held where r²SCAN+rVV10 left them after a search in PBEsol, and corrected for its size", "program": "VASP 6.6.1, with our DFT code for the band gap and the permittivities, and pydefect 0.10.1 for the correction", "known_error": "This sort of defect wasn't checked systematically, but donors' levels deeper than 0.1 eV were 0.3 eV from measured ones on average, and anion vacancies' 0.5 eV; it binds localised holes less deeply than our study in r²SCAN, by up to 2 eV in the widest gaps."}, "notes": ["Charges from +2 to −4 were calculated, in a supercell of 48 atoms whose images lie 12.1 Å apart. There, at one mean-value k-point, away from Γ, VASP relaxed 22 defect structures with PBEsol, and then, with r²SCAN+rVV10, the best at each charge that the defect held. A relaxation stops, often at its first step in the second functional, once it is predicted to gain under 4 meV more in the first or 8 meV in the second, and that gain is counted. One that runs out of steps may have up to 50 meV left. The size correction (after Kumagai and Oba) uses a static permittivity of 8.1 to 8.2 by axis. Of two sites it is on the one that is lowest at a charge of −4, by 0.62 eV in PBEsol. Its other charges were started only there, and on another site its levels may differ.", "Only the nearest neighbours are listed, so longer bonds may be left out.", "The remaining notes are on the crystal's structure and ground state.", "The gap in r²SCAN+rVV10 is typically 20 to 30% too narrow, by our tests.", "With spin–orbit coupling a gap in r²SCAN+rVV10 is usually too narrow, so it needn't be nearer the real one than the gap without."], "caution": "Some of these results are doubtful; see the notes after them.", "values": {"host_band_gap_eV": 2.71, "stable_charges": [2, 1, 0, -1], "transition_levels": [{"charges": "+2/+1", "above_valence_band_eV": 1.39, "below_conduction_band_eV": 1.32}, {"charges": "+1/0", "above_valence_band_eV": 1.42, "below_conduction_band_eV": 1.29}, {"charges": "0/-1", "above_valence_band_eV": 2.33, "below_conduction_band_eV": 0.38}]}, "structure": {"cell": {"a": 7.914, "b": 13.713, "c": 7.921, "beta": 109.45}, "sites": [["Mg", "4a", 0, 0.0831, 0], ["Mg", "4a", 0.0017, 0.2495, 0.5001], ["Cd", "4a", 0.0016, 0.4161, 1.0007], ["Te", "4a", 0.3733, 0.0853, 0.122], ["Te", "4a", 0.3748, 0.2524, 0.6272], ["Te", "4a", 0.3806, 0.4166, 0.1272]], "relaxed_in": "r²SCAN+rVV10", "starting_structure": "a calculated one from the Alexandria database"}, "ground_state": {"method": "r²SCAN+rVV10", "program": "our DFT code", "energy_above_hull_meV_per_atom": 2, "magnetic_order": "none"}, "notes_on_the_results": {"notes": ["VASP then ran HSE06 on six of the defect's structures and on the perfect cell, with the atoms held. Those are the states that were stable in r²SCAN or might become so, and the hybrid hasn't tested any other charge. The valence-band top is the perfect cell's highest level, moved by r²SCAN's step from its k-point to the true top, and the gap of 2.7 eV is HSE06's by our DFT code. These values leave out spin–orbit coupling, which narrows the ground state's gap by 0.26 eV.", "As the Fermi level rises through the gap, the defect's charge goes from +2 to +1, then 0, then −1. (+2/+1) lies 1.39 eV above the valence-band top and 1.32 eV below the conduction-band bottom. (+1/0) lies 1.42 eV above the valence-band top and 1.29 eV below the conduction-band bottom. (0/−1) lies 2.33 eV above the valence-band top and 0.38 eV below the conduction-band bottom.", "Counting from the valence-band top, the study from r²SCAN+rVV10's energies, in the same gap, has (+2/+1) at 1.23 eV; (+1/0) at 1.25 eV; (0/−1) unsettled at 2.25 eV. That study's energy at a charge of −1 isn't plain r²SCAN's, whose self-interaction tends to spread a carrier. The trapped hole's energy is taken from its orbital, as calculated in the same structure without that carrier.", "At a charge of −1, with one unpaired electron and 61% of the atoms' spin on two Cd and one Mg, it has 2 Mg at 2.72 to 2.96 Å and 2 Cd at 2.72 to 2.83 Å, where Te had 2 Mg at 2.78 Å and 2 Cd at 2.83 Å, and lies 0.6 Å off the site, and one Cd atom has moved 1.2 Å off its site. At a charge of 0, it has 2 Mg at 2.81 to 2.90 Å and 2 Cd at 2.85 to 2.92 Å, where Te had 2 Mg at 2.78 Å and 2 Cd at 2.83 Å, and lies 0.4 Å off the site, and one Cd atom has moved 1.1 Å off its site. At a charge of +1, with one unpaired electron and 56% of the atoms' spin on two Cd, it has 2 Cd at 2.82 to 3.21 Å and 2 Mg at 2.90 to 3.34 Å, where Te had 2 Mg at 2.78 Å and 2 Cd at 2.83 Å. At a charge of +2, it has 1 Cd at 3.05 Å, 2 Mg at 3.09 Å and 3 Te at 3.38 to 3.44 Å, where Te had 2 Mg at 2.78 Å and 2 Cd at 2.83 Å (of which 1 Cd is now 5.09 Å away), and lies 1.6 Å off the site.", "With self-interaction taken out, the study in r²SCAN traps a hole 2.78 eV from the valence-band top, at a charge of −1. Methods can differ by half an eV or more on such a carrier, even on one structure.", "It didn't settle on every site, so a lower one may have been missed.", "The charge +1 is stable by only 0.02 eV, which is within this method's error, so it may not be stable at all. HSE06 often makes so wide a gap too narrow, by a few tenths of an eV or, in the widest, by over 2 eV, so levels may lie further from one edge or both than is given, and one just inside the true gap may be missed."]}, "run_times": {"this_property": ["Our DFT code, r²SCAN single point, 2 runs (12 atoms): 36 s (3×3×3 k-mesh) and 56 s (96 k-points) on 4 vCPUs (Intel Xeon Platinum 8488C).", "Our DFT code, r²SCAN single point with band energies, 3 runs (12 atoms): from 12 s (3×3×3 k-mesh, bands at 5 k-points) to 37 s (3×3×3 k-mesh, bands at 80 k-points) on 4 vCPUs (AMD EPYC), summing to 81 s.", "Our DFT code, HSE06 single point with band energies (12 atoms, 3×3×3 k-mesh, bands at 1 k-point): 86 s on 16 vCPUs (AMD EPYC).", "Our DFT code, r²SCAN DFPT Γ-point phonons, permittivity and Born charges with their ground state (12 atoms, 36 k-points, further k-points of its own for the field's response): 77 s on 16 vCPUs (AMD EPYC).", "pydefect, finite-size charge corrections, 34 runs: 1 to 3 s each on 4 vCPUs, summing to 82 s.", "Its runs, timed or not, include those on the perfect crystal, and the semilocal search for the defect's structures."]}}